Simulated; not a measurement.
{"formula": "Y2Fe3Ge4", "space_group": "Cmce", "property": "relaxed structure and formation energy", "method": {"name": "r²SCAN", "program": "dft", "known_error": "On magnetic metals in our tests, it missed measured formation enthalpies by 0.08 eV per atom and volumes by 2% on average. Its competing phases and elements may have used any of our builds. Put on one zero, their energies agreed within 0.13 meV per atom in nine of ten, but about one magnetic run in fifty ended in another state."}, "notes": ["A learned potential took the relaxation's first steps, and DFT finished it. No distortion of lower symmetry was looked for, except any that an order of spins or orbitals brings, so the crystal may be unstable against one.", "The hull is built from a list of measured and predicted phases of these elements, in the same method. Most of those were relaxed by a learned potential and then loosely by DFT, which in a few left the potential's cell as it was.", "In our tests the cohesive energies of 22 transition metals missed by 0.4 eV per atom on average, and a compound carries its elements' errors in proportion.", "The states at the Fermi level are averaged over about 0.1 eV.", "A label such as Fe1 counts that element's sites, in the structure's order.", "The formation energy is relative to hcp Y (ferromagnetic in r²SCAN, unlike the real metal; the moments lower that metal by about 40 meV per Y atom), ferromagnetic bcc Fe and diamond Ge.", "Our list of phases has no other structure of this formula, so none was compared.", "r²SCAN puts the magnetic metals Cr, Fe and Co too low in energy beside many of their compounds, so one that has been made can seem unstable, most of all where that element is among its competing phases. In our tests, the formation energies of CoSb, Co₂P, Zr₂Co, HfCo₂, FeGe, FeSi and Cr₃Si lay about 0.1 to 0.2 eV per atom above measured ones, but those of Pt's alloys with Cr or Fe (CrPt₃, FePt, FePt₃ and Fe₃Pt) lay about as far below.", "r²SCAN can give a metal moments that are too large, or that the real one lacks, and can choose the wrong order."], "structure": {"cell": {"a": 5.504, "b": 15.009, "c": 7.394}, "sites": [["Y", "8f", 0, 0.111, 0.4098], ["Fe", "4a", 0, 0, 0], ["Fe", "8e", 0.25, 0.2835, 0.25], ["Ge", "8e", 0.25, 0.448, 0.25], ["Ge", "8f", 0, 0.1875, 0.0388]], "relaxed_in": "r²SCAN", "before_relaxation": {"source": "a calculated one from the Alexandria database", "space_group": "Cmce", "cell": {"a": 5.466, "b": 14.68, "c": 7.345}, "sites": [["Y", "8f", 0, 0.1113, 0.4055], ["Fe", "4a", 0, 0, 0], ["Fe", "8e", 0.25, 0.2768, 0.25], ["Ge", "8e", 0.25, 0.4433, 0.25], ["Ge", "8f", 0, 0.1854, 0.0265]]}}, "values": {"formation_energy_eV_per_atom": -0.393, "energy_above_hull_meV_per_atom": 117, "cohesive_energy_eV_per_atom": 4.59, "band_gap_eV": 0.0, "states_at_fermi_level_per_eV_per_atom": 0.47, "unenhanced_sommerfeld_coefficient_mJ_per_K2_per_mol_of_atoms": 1.11, "density_g_per_cm3": 6.91, "volume_Å3_per_atom": 16.97, "magnetic_order": "antiferromagnetic", "kind_of_order_is_decided_in_this_method": true, "net_moment_μB_per_formula_unit": 0.0, "dimensions_of_bonding": 3, "is_polar": false, "nearest_neighbours_Å": {"Fe–Ge": 2.43, "Y–Ge": 2.97}, "neighbours": {"Y": "8 Ge at 2.97 to 3.17 Å, 7 Fe (2 at 3.16, 4 at 3.28 and 1 at 3.46 Å) and 3 Y (1 at 3.59 and 2 at 3.63 Å)", "Fe1": "6 Ge (4 at 2.43 and 2 at 2.83 Å) and 4 Y at 3.28 Å", "Fe2": "5 Ge (1 at 2.47, 2 at 2.53 and 2 at 2.58 Å), 2 Fe at 2.75 Å and 4 Y (2 at 3.16 and 2 at 3.28 Å)", "Ge1": "3 Fe (2 at 2.43 and 1 at 2.47 Å), 2 Ge at 2.75 Å and 4 Y (2 at 3.00 and 2 at 3.05 Å)", "Ge2": "5 Fe (2 at 2.53, 2 at 2.58 and 1 at 2.83 Å) and 4 Y (1 at 2.97, 2 at 3.01 and 1 at 3.17 Å)"}, "lowest_mixture_of_other_formulas": [{"formula": "YFe2Ge2", "space_group": "I4/mmm", "share_of_atoms": 0.833, "formation_energy_eV_per_atom": -0.473, "structure_is_from": "the Materials Project"}, {"formula": "Y3Ge5", "space_group": "Fdd2", "share_of_atoms": 0.148, "formation_energy_eV_per_atom": -0.774, "structure_is_from": "the Materials Project"}, {"formula": "Ge", "share_of_atoms": 0.018}], "energy_above_that_mixture_meV_per_atom": 117}, "run_times": {"relaxation_and_ground_state": ["The learned potential PET-OMat, first guess at the structure, which DFT may not use (18 atoms): 6 s on 4 vCPUs (AMD EPYC).", "r²SCAN single point, 2 runs (18 atoms): 25 s (160 k-points, light settings) and 37 s (36 k-points, spin-polarised) on 4 vCPUs (Intel Xeon).", "r²SCAN single point, 23 runs (spin-polarised): from 13 s (18 atoms, 160 k-points, light settings) to 5.5 min (36 atoms, 96 k-points, light settings) on 16 vCPUs (Intel Xeon), summing to 25 min.", "r²SCAN relaxation, 5 runs (spin-polarised): from 83 s (18 atoms, 144 k-points, 5 steps) to 2.6 min (18 atoms, 144 k-points, 8 steps) on 16 vCPUs (Intel Xeon), summing to 9.2 min.", "r²SCAN single point with band energies (36 atoms, 160 k-points, bands at 110 k-points, spin-polarised): 4.9 min on 16 vCPUs (Intel Xeon).", "Together these used 11 vCPU-hours."]}}